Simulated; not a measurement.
{"formula": "Ti6VSn", "space_group": "Amm2", "property": "Bader charges", "method": {"name": "r²SCAN, with Bader's analysis of the density", "program": "our DFT code", "known_error": "In our tests on over 100 crystals, our DFT code's and VASP's mean charges of an element differed by 0.01 e in the median, and by about 0.3 e at most, in perchlorates, where our DFT code's match a calculation with all the electrons."}, "notes": ["Sites are numbered by element in the order of the structure's list, and are given only where an element's atoms differ by 0.05 e or more.", "A Bader charge is not an oxidation state: in a salt it's usually smaller, and in an alloy it also counts how the atoms share the space.", "Our own script averages the atoms' charges, and gives any maximum of the density on a bond between two like atoms of a non-metal or metalloid to those atoms.", "Electrons between the atoms, as in an electride, count as an atom's unless the density has a maximum there.", "The values leave out spin–orbit coupling.", "The remaining notes are on the crystal's structure and ground state.", "r²SCAN can give a metal moments that are too large, or that the real one lacks, and can choose the wrong order."], "caution": "The crystal's structure or ground state is in some doubt; see the notes after the results.", "values": {"mean_charges_e": {"Ti": 0.46, "V": -0.97, "Sn": -1.8}, "charges_of_unlike_sites_e": {"Ti1": 0.58, "Ti2": 0.45, "Ti3": 0.45, "Ti4": 0.42}, "mean_basin_volumes_Å3": {"Ti": 15.2, "V": 21.7, "Sn": 28.2}}, "structure": {"cell": {"a": 4.721, "b": 5.673, "c": 10.525}, "sites": [["Ti", "2a", 0, 0, 0], ["Ti", "2b", 0.5, 0, 0.3633], ["Ti", "4d", 0, 0.2424, 0.2488], ["Ti", "4e", 0.5, 0.245, 0.1036], ["V", "2a", 0, 0, 0.5136], ["Sn", "2b", 0.5, 0, 0.8477]], "relaxed_in": "r²SCAN", "starting_structure": "a calculated one from the Alexandria database"}, "ground_state": {"method": "r²SCAN", "program": "our DFT code", "energy_above_hull_meV_per_atom": 67, "magnetic_order": "ferrimagnetic", "kind_of_order_is_decided_in_this_method": false}, "notes_on_the_results": {"notes": ["The remaining notes are on the crystal's structure and ground state.", "The crystal's relaxation began in space group P-6m2 with 8 atoms in the primitive cell, and didn't keep that symmetry.", "The magnetic order is undecided, since the lowest states are too close to rank with confidence."]}, "run_times": {"this_property": ["Our DFT code, r²SCAN single point with Bader charges (32 atoms, 168 k-points, spin-polarised): 5.2 min on 16 vCPUs (AMD EPYC)."]}}